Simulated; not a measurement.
{"subject": "a clean grain boundary", "material": "W (bcc)", "boundary": "Σ81 (778)[1-10] symmetric tilt boundary", "method": "Plane-wave PAW DFT in our DFT code, at 0 K, without vibrations or spin–orbit coupling. The cell is a periodic bicrystal of 102 atoms, with two equivalent boundaries about 13 Å apart. r²SCAN relaxed its atoms (to 0.01 eV/Å, from a shaken start in place of the program's test for saddles) and its third vector, with the other two held at r²SCAN's bulk lattice. The boundary's energy is the bicrystal's excess over the perfect crystal, on the same k-points in the plane. The work of separation is the energy to part one boundary into two faces in the same repeat, so it has no plastic work and no larger reconstruction. The faces are as the cut leaves them, and may keep part of the boundary. r²SCAN relaxed the faces on a coarser mesh, and their energy is on the bicrystal's. The values in PBEsol and RPBE are single points on r²SCAN's structures, scaled evenly to each method's own bulk volume. The bicrystal's mesh has 56 k-points, a Gaussian smearing of 0.15 eV is extrapolated to none, and the smooth cutoff's middle is 450 eV in r²SCAN, 450 eV in PBEsol and 450 eV in RPBE. The search for lower electronic states was on for these energies.", "search": "Potentials only proposed the structures. 849 trials, many with annealing, varied the grains' slide and the boundary's number of atoms, in repeats of up to 2 coincidence cells. Most ran on the learned potential NEP89, and the learned potential PET-MAD ranked the best. The first two searches, which were independent, ended on the same energy. r²SCAN relaxed 5 candidates, and this is the lowest that ended soundly, or the simplest within 0.003 J/m² plus 0.7% of it. The cut is the weakest that the potential found among 88 flat and wavy ones, with the two weakest compared in r²SCAN.", "lab_check": "This sort missed its lab check, of clean boundaries in metals. The median of three of our higher-energy boundaries stood for a polycrystal. The energies were measured hot, and ours are at 0 K. Works of separation are unchecked.", "our_tests": "These are of samples from all our crystals. Of 62 boundaries searched again, about three times as long and from other seeds, 4 fell by 3 to 5% in energy and no other by over 1%. In 30, grains 1.7 times as thick changed the energy by 1.3% on average (at most 6.5%), and the excess volume by 0.03 Å (10% of its mean). Relaxing 13 again, with no symmetry and the program's own tolerances and test for saddles, left 12 within 0.5%, while one grain of the other transformed. On six, VASP's r²SCAN was within 3% of our DFT code's in the work of separation, and in the energy within 4%, or 0.003 J/m² for a twin of 0.02.", "geometry": {"relation": "The upper grain is the lower one turned by 180° about the boundary's normal.", "disorientation_deg": 60.4, "lower_grain's_directions": {"x": "[1-10]", "y": "[44-7]"}, "r²SCAN_lattice_constants_A": [3.169, 3.169, 3.169], "in_series": ["symmetric tilt about [1-10], at 102.1° (the tilt angle, which is 0° on (001))"]}, "boundary_energy_J_m2": {"r²SCAN": 2.689, "PBEsol": 2.564, "RPBE": 2.382}, "work_of_separation_J_m2": {"r²SCAN": 5.2, "PBEsol": 5.42, "RPBE": 4.53}, "agreement": "The methods agree on the sign of the boundary's energy, and span 11% of r²SCAN's value. The methods agree on the sign of the work of separation, and span 17% of r²SCAN's value.", "r²SCAN_plain_faces": {"about": "r²SCAN relaxed the perfect crystal's slab, 14 Å thick or more and in its smallest repeat, at the flat cut on this plane that the potential found weakest. Where the grains' planes differ, it's the mean of their two slabs. The work to those faces is the work of that cleaving less the boundary's energy.", "work_of_cleaving_the_perfect_crystal_J_m2": 7.76, "work_of_separation_to_those_faces_J_m2": 5.07}, "r²SCAN_form": {"about": "A bond joins atoms within 3.83 Å. An atom is disturbed if its nearest shells, of twelve or more atoms, lie, as a root mean square, over a tenth of the shortest bond from their places in either grain. A hole's radius is the distance from its middle to the nearest nucleus. Counts are for one boundary.", "excess_volume_A3_per_A2": 0.32, "repeat_in_coincidence_cells": 1, "repeat's_area_A2": 63.9, "the_boundary's_plane_is": "no mirror or glide plane", "disturbed_atoms_per_nm2": 29.7, "net_bonds_missing_per_nm2": 18.8, "bonds_cut_in_separation_per_nm2": 50.1, "shortest_distances_A": {"bicrystal": {"W–W": 2.42}, "bulk": {"W–W": 2.74}}, "roomiest_hole's_radius_A": {"bicrystal": 2.19, "bulk": 1.77}}, "r²SCAN_sites": {"about": "The 12 most disturbed of the boundary's unlike sites, and then the bulk's.", "columns": ["element", "height_over_the_boundary_A", "in_each_repeat", "bonds", "shortest_bond_A", "mean_bond_A", "voronoi_volume_A3", "bader_charge_e"], "rows": [["W", 0.63, 1, 11, 2.42, 2.79, 15.5, -0.22], ["W", 0.64, 1, 11, 2.51, 2.82, 16.1, -0.25], ["W", -1.85, 1, 11, 2.51, 2.82, 16.0, -0.21], ["W", -0.45, 1, 12, 2.45, 2.88, 15.6, -0.23], ["W", 2.0, 1, 11, 2.45, 2.8, 15.7, -0.22], ["W", 0.76, 1, 13, 2.67, 2.95, 17.4, 0.05], ["W", -0.59, 1, 14, 2.71, 3.04, 18.7, 0.19], ["W", -1.77, 1, 12, 2.42, 2.86, 15.5, -0.19], ["W", 0.8, 1, 15, 2.74, 3.09, 18.8, 0.17], ["W", -0.56, 1, 13, 2.68, 2.94, 17.2, 0.02], ["W", -0.76, 1, 14, 2.7, 3.05, 18.9, 0.16], ["W", 1.43, 1, 13, 2.67, 2.98, 17.8, -0.02], ["W", "bulk", null, 14, 2.74, 2.93, 15.9, 0.0]]}, "r²SCAN_other_forms": [{"repeat_in_coincidence_cells": 1, "boundary_energy_J_m2": 2.827, "excess_volume_A3_per_A2": 0.32}, {"repeat_in_coincidence_cells": 2, "boundary_energy_J_m2": 2.828, "excess_volume_A3_per_A2": 0.32}], "r²SCAN_structure": {"about": "The relaxed bicrystal, in Cartesian Å. One boundary lies at z = 13.02, and the other at about 0.", "cell": [[4.482, 0.0, 0.0], [-2.241, 14.26, 0.0], [0.0, 0.0, 26.037]], "atoms": ["W 3.36 1.43 0.63", "W -1.12 11.89 0.64", "W 1.12 7.98 0.76", "W 3.36 4.16 0.80", "W 1.12 0.20 1.35", "W 1.12 10.56 1.43", "W 3.36 6.65 2.00", "W 1.12 2.84 2.12", "W 1.12 13.19 2.30", "W -1.12 9.34 2.43", "W 1.12 5.42 2.80", "W 3.36 1.60 3.15", "W -1.12 11.95 3.28", "W 1.12 8.10 3.51", "W 3.36 4.22 3.80", "W 1.12 0.34 4.06", "W 1.12 10.71 4.23", "W 3.36 6.86 4.58", "W 1.12 2.99 4.83", "W 1.12 13.36 5.03", "W -1.12 9.49 5.24", "W 1.12 5.62 5.55", "W 3.36 1.75 5.82", "W -1.12 12.12 6.00", "W 1.12 8.26 6.27", "W 3.36 4.40 6.57", "W 1.12 0.52 6.80", "W 1.12 10.89 7.00", "W 3.36 7.02 7.28", "W 1.12 3.17 7.57", "W 1.12 13.55 7.77", "W -1.12 9.65 8.00", "W 1.12 5.80 8.32", "W 3.36 1.93 8.53", "W -1.12 12.30 8.69", "W 1.12 8.43 9.03", "W 3.36 4.56 9.33", "W 1.12 0.70 9.54", "W 1.12 11.07 9.72", "W -1.12 7.20 10.01", "W 1.12 3.36 10.33", "W 1.12 13.73 10.50", "W -1.12 9.82 10.75", "W 1.12 5.95 11.07", "W 3.36 2.09 11.17", "W -1.12 12.45 11.25", "W 1.12 8.68 11.80", "W 3.36 4.74 12.26", "W 1.12 1.00 12.43", "W 1.12 11.29 12.46", "W -1.12 7.41 12.57", "W -1.12 12.84 13.64", "W 3.36 2.37 13.66", "W 1.12 6.28 13.78", "W -1.12 10.10 13.82", "W 1.12 14.06 14.36", "W 1.12 3.70 14.45", "W -1.12 7.61 15.01", "W 1.12 11.42 15.14", "W 1.12 1.07 15.32", "W 3.36 4.92 15.45", "W 1.12 8.85 15.82", "W -1.12 12.66 16.17", "W 3.36 2.31 16.30", "W 1.12 6.16 16.52", "W -1.12 10.04 16.82", "W 1.12 13.92 17.08", "W 1.12 3.55 17.25", "W -1.12 7.40 17.60", "W 1.12 11.27 17.85", "W 1.12 0.90 18.04", "W 3.36 4.77 18.26", "W 1.12 8.64 18.56", "W -1.12 12.51 18.84", "W 3.36 2.14 19.02", "W 1.12 6.00 19.28", "W -1.12 9.87 19.58", "W 1.12 13.74 19.82", "W 1.12 3.37 20.02", "W -1.12 7.24 20.30", "W 1.12 11.09 20.59", "W 1.12 0.71 20.79", "W 3.36 4.61 21.02", "W 1.12 8.46 21.34", "W -1.12 12.33 21.55", "W 3.36 1.96 21.71", "W 1.12 5.83 22.05", "W -1.12 9.70 22.35", "W 1.12 13.56 22.56", "W 1.12 3.19 22.74", "W 3.36 7.06 23.03", "W 1.12 10.90 23.35", "W 1.12 0.53 23.52", "W 3.36 4.44 23.77", "W 1.12 8.32 24.09", "W -1.12 12.17 24.19", "W 3.36 1.81 24.27", "W 1.12 5.58 24.82", "W -1.12 9.53 25.28", "W 1.12 13.27 25.45", "W 1.12 2.97 25.48", "W 3.36 6.85 25.59"]}, "notes_on_the_results": {"doubts": ["In r²SCAN the cleaved cell is spin-polarised."]}, "run_times": ["search for the boundary's low forms, on the learned potential NEP89 (in LAMMPS) and the learned potential PET-MAD, 2 runs: 414 to 439 s each on 16 vCPUs (AMD EPYC).", "r²SCAN relaxation of the bulk, in our DFT code (1 atoms): 18 s on 16 vCPUs (AMD EPYC).", "r²SCAN relaxation of one form of the boundary, with single points of it and of the perfect crystal, in our DFT code, 3 runs (102 atoms): 370 to 883 s each on 16 vCPUs (AMD EPYC, Intel Xeon).", "r²SCAN relaxation of one form of the boundary, with single points of it and of the perfect crystal, in our DFT code, 2 runs (202 to 204 atoms): 613 to 1,272 s each on 32 vCPUs (AMD EPYC, AMD EPYC 9755).", "r²SCAN single points of the bicrystal and the perfect crystal, in our DFT code, 3 runs (102 to 204 atoms): 56 to 112 s each on one H100.", "search for the weakest cut, on the learned potential PET-MAD (102 atoms): 155 s on 16 vCPUs (AMD EPYC).", "r²SCAN relaxation and single point of the cleaved cell, in our DFT code, 3 runs (57 to 102 atoms): 40 to 149 s each on one H100.", "PBEsol relaxation of the bulk, in our DFT code (1 atoms): 13 s on 16 vCPUs (AMD EPYC).", "PBEsol single points of the bicrystal and the perfect crystal, in our DFT code (102 atoms): 1,023 s on 16 vCPUs (Intel Xeon).", "PBEsol single point of the cleaved cell, in our DFT code (102 atoms): 812 s on 32 vCPUs (Intel Xeon).", "RPBE relaxation of the bulk, in our DFT code (1 atoms): 14 s on 16 vCPUs (AMD EPYC).", "RPBE single points of the bicrystal and the perfect crystal, in our DFT code (102 atoms): 4,185 s on 16 vCPUs (Intel Xeon).", "RPBE single point of the cleaved cell, in our DFT code (102 atoms): 1,290 s on 32 vCPUs (Intel Xeon).", "search for the perfect crystal's weakest flat cut, on the learned potential PET-MAD (57 atoms): 25 s on 8 vCPUs (Intel Xeon)."]}